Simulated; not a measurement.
{"formula": "Co4ZnAl5", "space_group": "P4/mmm", "property": "plasma frequency and Fermi velocity", "method": {"name": "r²SCAN", "program": "The DFT code and BoltzTraP2 26.3.1", "known_error": "In our tests on 28 metals, its plasma frequencies missed the measured ones by 13% in the median and were mostly too high, most of all in the magnets Fe and FeSn, at 1.7 and 2.6 times the measured."}, "notes": ["BoltzTraP2 interpolated the bands from 429 irreducible k-points. The sums over the Fermi surface are at 300 K, without spin–orbit coupling. The plasma frequency is Drude's, unscreened. All electrons are taken to have one mean free path λ, which isn't calculated. Correlations that make electrons heavier are left out.", "These are the figures of the magnetic order that is given, and can change much with that order.", "The remaining notes are on the crystal's structure and ground state.", "r²SCAN puts the magnetic metals Cr, Fe and Co too low in energy beside many of their compounds, so one that has been made can seem unstable, most of all where that element is among its competing phases.", "r²SCAN can give a metal moments that are too large, or that the real one lacks, and can choose the wrong order."], "values": {"plasma_frequency_eV": 3.74, "rms_fermi_velocity_1e5_m_per_s": 5.3, "resistivity_times_mean_free_path_1e-16_ohm_m2": 19.3, "lowest_plasma_frequency_eV": 2.08, "highest_plasma_frequency_eV": 4.34, "resistivity_times_mean_free_path_along_best_axis_1e-16_ohm_m2": 14.6, "resistivity_times_mean_free_path_along_worst_axis_1e-16_ohm_m2": 55.3}, "structure": {"cell": {"a": 2.883, "c": 14.505}, "sites": [["Co", "2g", 0, 0, 0.2088], ["Co", "2g", 0, 0, 0.4041], ["Zn", "1a", 0, 0, 0], ["Al", "1d", 0.5, 0.5, 0.5], ["Al", "2h", 0.5, 0.5, 0.1199], ["Al", "2h", 0.5, 0.5, 0.3087]], "relaxed_in": "r²SCAN", "starting_structure": "a calculated one from the Alexandria database"}, "ground_state": {"method": "r²SCAN", "program": "dft", "energy_above_hull_meV_per_atom": 37, "magnetic_order": "antiferromagnetic"}, "notes_on_the_results": {"notes": ["The plasma frequency is 4.34 eV in the ab plane and 2.08 along c, with a root mean square of 3.74. On their own k-mesh, these sums have 0.23 states per eV and atom at the Fermi level.", "The resistivity times λ is 14.6 × 10⁻¹⁶ Ω m² in the ab plane and 55.3 along c, with a harmonic mean of 19.3."]}, "run_times": {"this_property": ["r²SCAN single point with band energies, 5 runs (10 atoms, 864 k-points, spin-polarised): from 15 s (bands at 77 k-points) to 35 s (bands at 320 k-points) on 16 vCPUs (AMD EPYC), summing to 2.3 min.", "BoltzTraP2, band interpolation and Boltzmann transport, 3 runs (10 atoms, 12 bands): from 6 s (77 irreducible k-points) to 7 s (429 irreducible k-points) on 4 vCPUs (Intel Xeon), summing to 20 s.", "Together these used 38 vCPU-minutes."]}}